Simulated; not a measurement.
{"formula": "Ba2Mg3F10", "space_group": "C2/m", "property": "pair of antisites", "of": {"defect": "Ba and Mg on each other's sites", "ends_as": "another defect, in which an exchanged atom lies far from the site that it was given", "charge": 0}, "method": {"name": "r²SCAN supercell, relaxed in a fixed cell", "program": "dft", "known_error": "It wasn't checked against measurement; in our tests larger cells changed it by up to 0.52 eV, and may change it by more where the two atoms aren't neighbours or leave their sites."}, "notes": ["Two nearby atoms of unlike elements, from among Ba and Mg, were exchanged in a supercell of 120 atoms that repeats every 10.0 Å, and all atoms were relaxed in the fixed cell.", "Only the neutral defect was calculated, though in a crystal with a gap a charged one may cost less.", "An element's sites are numbered in the order in which the structure lists them.", "The remaining notes are on the crystal's structure and ground state.", "The gap of a halide in r²SCAN is typically 25 to 35% too narrow, by our tests."], "caution": "Some of these results are doubtful; see the notes after them.", "structure": {"cell": {"a": 18.487, "b": 5.931, "c": 7.783, "beta": 112}, "sites": [["Ba", "4i", 0.1143, 0, 0.7203], ["Ba", "4i", 0.2172, 0, 0.3154], ["Mg", "4g", 0, 0.2465, 0], ["Mg", "4i", 0.3227, 0, 0.984], ["Mg", "4i", 0.4262, 0, 0.5456], ["F", "4e", 0.25, 0.25, 0], ["F", "4h", 0, 0.2805, 0.5], ["F", "4i", 0.0168, 0, 0.1801], ["F", "4i", 0.2634, 0, 0.7195], ["F", "4i", 0.3664, 0, 0.2566], ["F", "4i", 0.4781, 0, 0.8179], ["F", "8j", 0.1107, 0.2473, 0.0263], ["F", "8j", 0.148, 0.262, 0.4736]], "relaxed_in": "r²SCAN", "starting_structure": "a calculated one from the Materials Project"}, "values": {"energy_to_exchange_two_nearby_atoms_eV": 2.8}, "ground_state": {"method": "r²SCAN", "program": "dft", "energy_above_hull_meV_per_atom": 0, "magnetic_order": "none"}, "notes_on_the_results": {"notes": ["The cheapest pair is Ba2–Mg3 (3.60 Å), whose exchange takes 2.80 eV.", "The exchanged Mg ends 1.3 Å and the exchanged Ba ends 1.0 Å from the site that it was given, so the energy is that of what the swap turns into, and not of a plain pair of antisites. The distances that shorten by 0.4 Å or more, to under 3.6 Å, are 1 F–Mg from 2.80 to 1.83 Å, 2 F–Mg from 2.60 to 2.00 Å, 1 Ba–F from 3.73 to 2.81 Å, 1 F–Mg from 3.45 to 2.07 Å, 2 F–Mg from 2.79 to 2.10 Å, 2 Mg–Mg from 4.11 to 3.11 Å and 11 more, which may include new bonds. In all, 1 Mg, 1 Ba and 2 F move by 0.6 to 2.4 Å.", "The crystal's gap in r²SCAN is 8.20 eV, and the swap leaves 2.0 electrons in it, about 0.3 eV above the valence band, and 4.0 electrons in it, about 0.7 eV above the valence band. Its empty levels lie down to about 0.1 eV under the conduction band, and further filled levels lie up to about 0.2 eV above the valence band.", "A learned potential (PET-OMat) gave DFT its first guesses. It also pushed the atoms around this pair to look for other minima, and the lowest that it reached in that way led DFT to the form that counts. Also relaxed: Ba2–Mg3 (3.60 Å) from its first guess, 0.32 eV higher; Ba1–Mg3 (3.53 Å), 0.38 eV higher; Ba1–Mg2 (3.62 Å), 0.51 eV higher; Ba2–Mg1 (4.11 Å) from a pushed guess, 0.66 eV higher; Ba2–Mg2 (3.67 Å), 0.88 eV higher; Ba2–Mg1 (4.11 Å) from its first guess, 0.98 eV higher. Further pairs were relaxed only with that potential, which puts Ba2–Mg2 (3.77 Å) and Ba1–Mg2 (3.67 Å) higher, though it can misrank them, but can't rule out Ba1–Mg1 (3.85 Å)."]}, "run_times": {"this_property": ["The learned potential PET-OMat, relaxations of a supercell with an antisite pair (120 atoms, 8 defect positions): 2.6 min on 16 vCPUs (AMD EPYC).", "r²SCAN relaxation in a fixed cell, 8 runs (120 atoms, 8 k-points): from 37 s (5 steps) to 2.5 min (6 steps) on 16 vCPUs, summing to 11 min.", "r²SCAN single point, 16 runs: from 15 s (30 atoms, 48 k-points) to 3.1 min (120 atoms, 8 k-points, spin-polarised) on 16 vCPUs, summing to 26 min.", "r²SCAN single point (30 atoms, 32 k-points): 34 s on 4 vCPUs (Intel Xeon).", "Together these used 11 vCPU-hours.", "Its runs, timed or not, include those on the perfect crystal."]}}